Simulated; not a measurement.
{"property": "core-level binding energies and their shifts (XPS)", "surface": "bare monoclinic ZrO₂(-111)", "species": "SiMe3(OH) (hydroxytrimethylsilane), after a reaction on the surface. It is split into C3H9OSi (bonded to the surface's Zr) and H (bonded to the surface's O). Within the adsorbate 1 O–H bond opened.", "structure_from": "r²SCAN+rVV10 in our DFT code relaxed it, after a search with a learned potential. That search was for the whole adsorbate and met this product on the way, so other products may lie lower, and the barrier to it wasn't calculated. In that functional it lies at -2.09 eV from the clean slab and the free adsorbate.", "series": ["Core levels of the products of the adsorption of trimethylsilyl compounds, Me3SiX, on bare monoclinic ZrO₂(-111), changing the group X", "Core levels of the products of the adsorption of SiMe3(OH) on bare oxides, changing the oxide"], "slab": "The slab was cut from the bulk crystal, with 3 trilayers, of which the lowest is held. Its back is bare and relaxed. Here its cell has 73 O, 36 Zr, Si, 3 C and 10 H in all, on 1.33 nm², which makes 0.75 of the added species per nm².", "definition": "A binding energy is the energy that takes one electron out of that atom's core shell, with the other electrons relaxed and the nuclei held, as in the main line of an X-ray photoelectron spectrum (XPS). It counts from the clean face's vacuum level, with the substrate's own lines held where they are on the clean face, as spectra are aligned in practice. A measured spectrum counts from the sample's Fermi level, and so lies several eV lower, so it's the distances between the lines here, the substrate's included, that compare with one. A shift is this line less the other, so that a positive one is a higher binding energy. Its initial-state part is the change in the depth of the shell's Kohn–Sham level without a hole, and its final-state part is the rest, which is negative where the hole is better screened. Satellites, multiplets and vibrations are left out.", "method": "Plane-wave PAW DFT in VASP 6.6.1, in r²SCAN, HSE06 and PBEsol, all on that one structure, with a cutoff of 450 eV, real-space projectors, Gaussian smearing of 0.05 eV, the Γ point, and the Coulomb kernel cut off across the vacuum. The PAW files are O, Zr_sv, Si_GW, C and H. Each energy is the difference of two self-consistent total energies, with and without the hole (ΔSCF). The hole is spherical and has no spin, and the rest of the core is frozen. The runs have no spin. The electron leaves the slab. Our own classical correction turns the thin slab, with a hole in every cell, into a thick solid with one hole. It treats the hole as a charge in a layered dielectric (after Komsa and Pasquarello, Phys. Rev. Lett. 110, 095505, 2013), whose permittivity is the slab's own answer to a field in r²SCAN. With a hole the bands' fillings are held, with few or no empty bands, so VASP's warnings of too few bands and of their order are expected. The energy is minimised until a step gains under 3 meV, or for at most 16 steps (twice, if those still gain over 30), in PBEsol from the ground state's orbitals, and then in each other functional from the last one's. That aims at the state which grows out of the ground state, though where the hole pulls an empty level down, electrons can drift into it. Charges are Bader's, from critic2, and count the hole's own. They're only a rough guide to a shift, since a hole makes its atom's basin swell, and the border between two atoms of one element moves easily. So a species' gain of Bader electrons overstates what the hole draws from the slab, most of all where its atom is bonded to the surface. A bond here is a distance within about 0.4 Å of the sum of two covalent radii. For H that is 0.3 Å, so a line's fragment may be named without an H that bridges to the surface.", "scale": "The calculation gives only differences, so each functional is made to match one measured line of each element, which no shift depends on: Si 2p3/2 at 107.1 eV in SiH4 gas (our estimate from the 107.3 eV that Ozaki et al., 2016 give for Si 2p, which we take for the doublet's centre); O 1s at 539.9 eV in H2O gas (as given by Ozaki et al., 2016); C 1s at 290.84 eV in CH4 gas (as given by Wang and Chong, 2025); Zr 3d5/2 at 178.8 eV from the Fermi level in zirconium (as given by the X-Ray Data Booklet), with HSE06 made to match r²SCAN on ZrCl4 gas instead. ", "known_errors": "Our lab check was on OH, water and small molecules on oxides, half of them on TiO₂. r²SCAN missed 14 measured shifts between two lines of one element in one sample by 0.30 eV on average, or 11% of their mean size (HSE06 by 0.31 eV and PBEsol by 0.29 eV), and by 1.1 at most, and had the right sign in 14 of the 14 of 0.2 eV or more. It missed 4 distances between lines of unlike elements by 0.34 eV on average, or 0.16% (HSE06 by 0.26 eV and PBEsol by 0.53 eV), and by 0.5 at most. That met our own marks. It had no case like this one, with such a species on this sort of substrate, so these values' errors may be larger. A transition metal's own line in a compound is less sure: r²SCAN missed 6 measured shifts of Ti, Cr, Fe and Co between gases by 0.45 eV on average, or 18% (HSE06 by 0.30 eV). The scale of Zr is set in a metallic crystal, and carries over to other materials less well. On such scales r²SCAN's binding energies of gases were off from measurements by -0.1 to +0.1 eV for Sn, -1.2 to -0.3 eV for Ti, -1.1 to -0.3 eV for Cr, +0.3 to +0.4 eV for Fe and +0.2 to +0.9 eV for Co (at most 0.3%), and no other element was tested. A distance between such a line and another element's has that error too, and shifts between like compounds should be surer. On the molecules by which we chose the PAW files, r²SCAN's shifts differed on average from those of all-electron PySCF, whose whole core relaxes, by 0.18 eV for Si (7%; 6 molecules; 0.11 eV in the final-state part alone), 0.03 eV for O (2%; 8 molecules; 0.05 eV in the final-state part alone), 0.05 eV for C (1%; 10 molecules; 0.03 eV in the final-state part alone) and 0.05 eV for Zr (2%; 4 molecules; 0.05 eV in the final-state part alone). In tests on a few insulators and semiconductors, a line moved by 0.03 eV on average and 0.16 at most with the holes twice as far apart, at the same coverage (21 holes, in PBEsol); by 0.03 eV on average and 0.10 at most with a thicker slab (9 holes, in PBEsol); by 0.01 eV on average and 0.08 at most with a finer k-mesh (15 holes, in PBEsol); by 0.03 eV on average and 0.13 at most with a cutoff of 600 eV and exact projectors (9 holes, in r²SCAN). Between our thin slabs of one compound, the distance of the substrate's own lines from each other varies by up to about 0.4 eV (0.7 in SrTiO₃). No shift of a surface species from a free molecule was checked against measurements, and such a one also has the error of the face's vacuum level. The lines are for this coverage, and include the field of the species in the other cells. In three PBEsol tests outside metals, a quarter of the coverage moved a line by 0.14 to 0.37 eV, or 14 to 27% of the species' change to the vacuum level. A line also depends on its structure: bonds 0.02 Å shorter moved one molecule's Hf 4f by 0.22 eV.", "substrate": {"about": "Its own lines are of a hole on one atom near the clean slab's middle, which is only 4 Å under its outermost atoms, moved by their initial-state shifts to the mean of that element's atoms there.", "binding_energy_eV": {"Zr 3d5/2": {"r²SCAN": 186.73, "HSE06": 186.76, "PBEsol": 186.43}, "O 1s": {"r²SCAN": 535.15, "HSE06": 535.18, "PBEsol": 535.34}}, "standard_deviation_of_those_atoms'_levels_in_r²SCAN_eV": {"Zr": 0.09, "O": 0.29}, "electronic_permittivity_in_the_slab's_middle_in_r²SCAN": 4.9, "change_of_the_vacuum_level_from_the_clean_face's_in_r²SCAN_eV": -0.23}, "lines": [{"line": "Si 2p3/2", "atom": "Si1", "which_is": "Si in C3H9OSi, bonded to O and 3 C", "atoms_like_it_with_itself": 1, "bond_lengths_ang": {"O": [1.64], "C": [1.86, 1.87, 1.88]}, "height_over_the_clean_face's_outermost_heavy_atom_ang": 2.1, "binding_energy_eV": {"r²SCAN": 105.41, "HSE06": 105.43, "PBEsol": 105.39}, "shifts": [{"from": "free SiMe3(OH)'s Si bonded to O and 3 C", "eV": {"r²SCAN": -1.06, "HSE06": -1.07, "PBEsol": -1.07}, "initial-state_part_in_r²SCAN_eV": 0.18, "final-state_part_in_r²SCAN_eV": -1.24}], "in_r²SCAN": {"bader_charge_without_and_with_the_hole_e": [2.91, 2.26], "species'_gain_of_bader_electrons_with_the_hole": 0.16, "correction_for_the_hole's_images_already_included_eV": 2.72}}, {"line": "O 1s", "atom": "O2", "which_is": "O in C3H9OSi, bonded to Si, and to Zr of the surface", "atoms_like_it_with_itself": 1, "bond_lengths_ang": {"Si": [1.64], "surface Zr": [2.0]}, "height_over_the_clean_face's_outermost_heavy_atom_ang": 0.7, "binding_energy_eV": {"r²SCAN": 535.15, "HSE06": 535.09, "PBEsol": 535.27}, "shifts": [{"from": "the substrate's own line", "eV": {"r²SCAN": 0.0, "HSE06": -0.09, "PBEsol": -0.07}, "initial-state_part_in_r²SCAN_eV": -0.72, "final-state_part_in_r²SCAN_eV": 0.72}, {"from": "free SiMe3(OH)'s O bonded to H and Si", "eV": {"r²SCAN": -2.99, "HSE06": -3.0, "PBEsol": -2.87}, "initial-state_part_in_r²SCAN_eV": -0.41, "final-state_part_in_r²SCAN_eV": -2.58}], "in_r²SCAN": {"bader_charge_without_and_with_the_hole_e": [-1.48, -0.87], "species'_gain_of_bader_electrons_with_the_hole": 0.26, "correction_for_the_hole's_images_already_included_eV": 2.51}}, {"line": "C 1s", "atom": "C3", "which_is": "C in C3H9OSi, bonded to 3 H and Si", "atoms_like_it_with_itself": 3, "bond_lengths_ang": {"H": [1.09, 1.09, 1.09], "Si": [1.87]}, "height_over_the_clean_face's_outermost_heavy_atom_ang": 3.4, "binding_energy_eV": {"r²SCAN": 289.17, "HSE06": 289.2, "PBEsol": 289.22}, "shifts": [{"from": "free SiMe3(OH)'s C bonded to 3 H and Si", "eV": {"r²SCAN": -0.69, "HSE06": -0.69, "PBEsol": -0.69}, "initial-state_part_in_r²SCAN_eV": 0.25, "final-state_part_in_r²SCAN_eV": -0.94}], "in_r²SCAN": {"bader_charge_without_and_with_the_hole_e": [-0.65, -1.38], "species'_gain_of_bader_electrons_with_the_hole": 0.11, "range_of_the_like_atoms'_initial-state_shifts_from_this_one_eV": [-0.11, 0.21], "correction_for_the_hole's_images_already_included_eV": 2.92}}, {"line": "Zr 3d5/2", "atom": "Zr4", "which_is": "surface Zr bonded to 6 O, and to O of the species", "atoms_like_it_with_itself": 1, "bond_lengths_ang": {"O": [2.13, 2.15, 2.16, 2.18, 2.21, 2.35], "species O": [2.0]}, "height_over_the_clean_face's_outermost_heavy_atom_ang": -1.2, "binding_energy_eV": {"r²SCAN": 186.5, "HSE06": 186.52, "PBEsol": 186.19}, "shifts": [{"from": "the substrate's own line", "eV": {"r²SCAN": -0.23, "HSE06": -0.24, "PBEsol": -0.24}, "initial-state_part_in_r²SCAN_eV": -0.36, "final-state_part_in_r²SCAN_eV": 0.13}], "in_r²SCAN": {"bader_charge_without_and_with_the_hole_e": [2.66, 2.71], "correction_for_the_hole's_images_already_included_eV": 2.28}}, {"line": "O 1s", "atom": "O5", "which_is": "surface O bonded to H and 2 Zr", "atoms_like_it_with_itself": 1, "bond_lengths_ang": {"H": [0.97], "Zr": [2.17, 2.23]}, "height_over_the_clean_face's_outermost_heavy_atom_ang": 0.1, "binding_energy_eV": {"r²SCAN": 536.54, "HSE06": 536.56, "PBEsol": 536.56}, "shifts": [{"from": "the substrate's own line", "eV": {"r²SCAN": 1.39, "HSE06": 1.38, "PBEsol": 1.22}, "initial-state_part_in_r²SCAN_eV": 0.28, "final-state_part_in_r²SCAN_eV": 1.11}], "in_r²SCAN": {"bader_charge_without_and_with_the_hole_e": [-1.34, -0.82], "correction_for_the_hole's_images_already_included_eV": 2.34}}], "agreement_of_the_functionals": {"shifts_whose_sign_they_agree_on": 5, "shifts_whose_sign_they_disagree_on": 0, "other_shifts_within_0.1_eV_of_zero_in_one_or_more": 1, "their_mean_span": "0.07 eV, or 6% of the shifts' mean size"}, "clean_face's_top_atoms'_binding_energies_in_r²SCAN_eV": ["O bonded to 2 Zr, 0.0 Å deep: 534.21", "Zr bonded to 6 O, 1.4 Å deep: 186.75", "O bonded to 3 Zr, 0.4 Å deep: 534.88", "Zr bonded to 7 O, 1.4 Å deep: 186.50", "O bonded to 4 Zr, 2.1 Å deep: 535.05", "O bonded to 3 Zr, 0.9 Å deep: 534.73", "O bonded to 3 Zr, 2.5 Å deep: 534.99"], "structure": {"about": "In Å, with z along the outward normal. The atoms with lines are numbered, and the rest of the species and the slab's nearest atoms follow.", "cell_ang": [[11.97, 0.0, 0.0], [-4.981, 11.115, 0.0], [0.0, 0.0, 24.0]], "atoms": ["Si1 0.00 0.00 0.00", "O2 0.52 -0.69 -1.39", "C3 -0.22 -1.34 1.28", "Zr4 0.74 -0.54 -3.37", "O5 -0.88 -3.51 -2.03", "C 1.24 1.28 0.56", "H 0.95 1.73 1.51", "H 1.32 2.09 -0.17", "H 2.23 0.83 0.69", "H -0.96 -2.08 0.96", "H -0.56 -0.93 2.24", "H 0.72 -1.86 1.46", "C -1.65 0.84 -0.32", "H -2.10 1.24 0.59", "H -1.51 1.71 -0.98", "H -2.39 0.14 -0.72", "H -0.37 -2.83 -1.56", "O -1.31 -1.13 -3.38", "O 1.14 -2.54 -4.05", "O 1.93 1.04 -4.22", "Zr -2.57 -2.71 -3.13", "O -0.45 1.28 -3.35", "O 2.84 -0.98 -2.84", "Zr 0.23 -4.52 -3.67", "O 0.36 -0.61 -5.68", "O -3.66 -0.87 -2.58", "O -3.05 2.84 -2.68", "O -0.28 3.74 -2.13", "O -1.58 -3.67 -4.58", "Zr -2.44 0.69 -3.32", "O -1.03 -6.08 -3.16", "O 2.70 2.89 -2.59", "O -3.70 -4.61 -2.65", "O 2.01 -4.55 -2.58", "Zr 1.50 -2.41 -6.16", "Zr 3.84 0.97 -3.05", "Zr 0.82 2.93 -3.58", "Zr 3.25 -2.98 -3.30", "Zr 1.65 1.00 -6.40", "Zr -1.79 4.66 -3.01"]}, "run_times": ["the ground state of a slab in VASP, in PBEsol and then r²SCAN and then HSE06, with its answer to a field (123 atoms): 2,977 s on 16 vCPUs (AMD EPYC).", "a core hole of a slab in VASP, in PBEsol and then r²SCAN and then HSE06, 5 runs (123 atoms): 1,578 to 3,514 s each on 16 vCPUs (AMD EPYC, Intel Xeon)."]}